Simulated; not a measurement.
{"material": "amorphous Zn₀.₉Al₀.₁O₁.₀₅ on 4H-SiC", "family": "amorphous insulators on GaN and silicon carbide", "design": {"channel": "4H-SiC", "host": "Zn", "guest": "Al", "share": 0.1, "nitrogen": 0}, "what": "one periodic stack of amorphous Zn₀.₉Al₀.₁O₁.₀₅ and 4H-SiC(0001), with two interfaces", "formula": "Al6Zn57C120H24O78Si120", "method": "Quenched from the melt with the learned potential PET-MAD, and partly relaxed in r²SCAN with the channel's inner planes held. The barriers use this stack's line-up, HSE06 edges for the channel, and dielectric-dependent PBE0 edges for the vibrating glass. The channel is two mirrored halves, whose backs are capped with hydrogen and face each other across a gap.", "check_against_measurements": {"summary": "Barriers for holes were compared with 18 photoemission values from three groups, mostly of simple oxides on GaN. A change of insulator within one group's values was 0.63 eV off, against 1.03 eV for predicting no change, but among the metal oxides alone it was hardly better than predicting no change. Barriers for electrons failed the same check (1.6 eV off, no better than no change), and oxynitrides, the interface's own dipole and the other properties are unchecked.", "properties": {"barrier for holes": {"bar": "missed, with an error in a change of 0.63 eV, where 0.5 was allowed and predicting no change gives 1.03", "least_change_taken_as_resolved": "0.65 eV"}}, "failed": {"barrier for electrons": "an error in a change of 1.63 eV, against a bar of 0.50 and 1.60 for predicting no change"}}, "known_limit": "Against 12 measured cases on GaN and SiC, ten of this method's conduction edges were within about 0.8 eV, as often high as low. MgO's was about 3 eV too low, and that of an oxide of Al and Ti 1.5 eV too high. So a change in the barrier for electrons between insulators was no better than predicting none.", "caveats": ["By our own rule, a cell is partly crystallised if its cations' strongest Bragg peak is over half a perfect crystal's. Glassy ones have 0.15 to 0.4 of it, and some lie between.", "The hybrid's gaps of these glasses can miss those of real films by about 2 eV either way. Silica's is 9.9 eV against a measured 8.9 (Afanas'ev and Stesmans, 2000), and MgO's barriers on GaN are 2.3 eV for holes and 0.1 for electrons, against a measured 1.2 and 2.8 (Supardan and colleagues, 2019)."], "quench_ps": 14.1, "partly_crystallised": false, "strongest_bragg_peak_of_the_cations": 0.259, "barriers_ev": {"electrons": -1.922, "holes": 2.127}, "r2scan_gap_at_one_k_point_ev": 0.882, "largest_force_left_ev_angstrom": 0.035, "structure_from_learned_potential": {"lattice_angstrom": [[9.228, 5.328, 0.0], [-9.228, 5.328, 0.0], [0.0, 0.0, 48.234]], "sites_fractional": [["Si", 0.0002, 0.5044, 0.5688], ["Si", 0.1677, 0.84, 0.5686], ["Si", 0.0021, 0.0066, 0.5679], ["Si", 0.1671, 0.337, 0.5673], ["Si", 0.3334, 0.6678, 0.5678], ["Si", 0.3356, 0.1693, 0.5669], ["Si", 0.4989, 0.5016, 0.5679], ["Si", 0.6695, 0.8378, 0.5688], ["Si", 0.4998, 0.0029, 0.5685], ["Si", 0.6666, 0.3409, 0.5686], ["Si", 0.8346, 0.6707, 0.5692], ["Si", 0.8347, 0.1732, 0.5686], ["C", 0.1678, 0.6716, 0.5557], ["C", 0.3341, 0.0018, 0.5547], ["C", 0.1678, 0.1702, 0.5546], ["C", 0.3342, 0.5027, 0.5548], ["C", 0.5015, 0.8359, 0.5558], ["C", 0.5008, 0.3375, 0.5547], ["C", 0.6674, 0.6691, 0.5559], ["C", 0.8343, 0.0046, 0.5555], ["C", 0.6664, 0.1716, 0.5559], ["C", 0.8342, 0.505, 0.5556], ["C", 0.9999, 0.8372, 0.5558], ["C", 0.0011, 0.3381, 0.5551], ["Si", 0.1668, 0.6676, 0.5163], ["Si", 0.3334, 0.9999, 0.5159], ["Si", 0.1665, 0.1671, 0.5157], ["Si", 0.3335, 0.5004, 0.5158], ["Si", 0.5003, 0.8338, 0.5163], ["Si", 0.5003, 0.3341, 0.5158], ["Si", 0.6669, 0.6669, 0.5163], ["Si", 0.8334, 0.0007, 0.5162], ["Si", 0.6665, 0.1676, 0.5164], ["Si", 0.8334, 0.5009, 0.5163], ["Si", 0.9998, 0.8337, 0.5162], ["Si", 1.0, 0.3342, 0.5161], ["C", 0.1667, 0.5, 0.503], ["C", 0.3333, 0.8333, 0.503], ["C", 0.1667, 1.0, 0.503], ["C", 0.3333, 0.3333, 0.503], ["C", 0.5, 0.6667, 0.503], ["C", 0.5, 0.1667, 0.503], ["C", 0.6667, 0.5, 0.503], ["C", 0.8333, 0.8333, 0.503], ["C", 0.6667, 1.0, 0.503], ["C", 0.8333, 0.3333, 0.503], ["C", 0.0, 0.6667, 0.503], ["C", 0.0, 0.1667, 0.503], ["Si", 0.1667, 0.5, 0.4637], ["Si", 0.3333, 0.8333, 0.4637], ["Si", 0.1667, 1.0, 0.4637], ["Si", 0.3333, 0.3333, 0.4637], ["Si", 0.5, 0.6667, 0.4637], ["Si", 0.5, 0.1667, 0.4637], ["Si", 0.6667, 0.5, 0.4637], ["Si", 0.8333, 0.8333, 0.4637], ["Si", 0.6667, 1.0, 0.4637], ["Si", 0.8333, 0.3333, 0.4637], ["Si", 0.0, 0.6667, 0.4637], ["Si", 0.0, 0.1667, 0.4637], ["C", 0.1667, 0.6667, 0.4507], ["C", 0.3333, 0.0, 0.4507], ["C", 0.1667, 0.1667, 0.4507], ["C", 0.3333, 0.5, 0.4507], ["C", 0.5, 0.8333, 0.4507], ["C", 0.5, 0.3333, 0.4507], ["C", 0.6667, 0.6667, 0.4507], ["C", 0.8333, 0.0, 0.4507], ["C", 0.6667, 0.1667, 0.4507], ["C", 0.8333, 0.5, 0.4507], ["C", 0.0, 0.8333, 0.4507], ["C", 0.0, 0.3333, 0.4507], ["Si", 0.1667, 0.6667, 0.4115], ["Si", 0.3333, 0.0, 0.4115], ["Si", 0.1667, 0.1667, 0.4115], ["Si", 0.3333, 0.5, 0.4115], ["Si", 0.5, 0.8333, 0.4115], ["Si", 0.5, 0.3333, 0.4115], ["Si", 0.6667, 0.6667, 0.4115], ["Si", 0.8333, 0.0, 0.4115], ["Si", 0.6667, 0.1667, 0.4115], ["Si", 0.8333, 0.5, 0.4115], ["Si", 0.0, 0.8333, 0.4115], ["Si", 0.0, 0.3333, 0.4115], ["C", 1.0, 0.5, 0.3986], ["C", 0.1667, 0.8333, 0.3986], ["C", 0.0, 0.0, 0.3986], ["C", 0.1667, 0.3333, 0.3986], ["C", 0.3333, 0.6667, 0.3986], ["C", 0.3333, 0.1667, 0.3986], ["C", 0.5, 0.5, 0.3986], ["C", 0.6667, 0.8333, 0.3986], ["C", 0.5, 1.0, 0.3986], ["C", 0.6667, 0.3333, 0.3986], ["C", 0.8333, 0.6667, 0.3986], ["C", 0.8333, 0.1667, 0.3986], ["Si", 1.0, 0.5, 0.3593], ["Si", 0.1667, 0.8333, 0.3593], ["Si", 0.0, 0.0, 0.3593], ["Si", 0.1667, 0.3333, 0.3593], ["Si", 0.3333, 0.6667, 0.3593], ["Si", 0.3333, 0.1667, 0.3593], ["Si", 0.5, 0.5, 0.3593], ["Si", 0.6667, 0.8333, 0.3593], ["Si", 0.5, 1.0, 0.3593], ["Si", 0.6667, 0.3333, 0.3593], ["Si", 0.8333, 0.6667, 0.3593], ["Si", 0.8333, 0.1667, 0.3593], ["C", 0.1667, 0.6667, 0.3463], ["C", 0.3333, 0.0, 0.3463], ["C", 0.1667, 0.1667, 0.3463], ["C", 0.3333, 0.5, 0.3463], ["C", 0.5, 0.8333, 0.3463], ["C", 0.5, 0.3333, 0.3463], ["C", 0.6667, 0.6667, 0.3463], ["C", 0.8333, 0.0, 0.3463], ["C", 0.6667, 0.1667, 0.3463], ["C", 0.8333, 0.5, 0.3463], ["C", 0.0, 0.8333, 0.3463], ["C", 0.0, 0.3333, 0.3463], ["H", 0.1667, 0.6667, 0.3241], ["H", 0.3333, 0.0, 0.3241], ["H", 0.1667, 0.1667, 0.3241], ["H", 0.3333, 0.5, 0.3241], ["H", 0.5, 0.8333, 0.3241], ["H", 0.5, 0.3333, 0.3241], ["H", 0.6667, 0.6667, 0.3241], ["H", 0.8333, 0.0, 0.3241], ["H", 0.6667, 0.1667, 0.3241], ["H", 0.8333, 0.5, 0.3241], ["H", 0.0, 0.8333, 0.3241], ["H", 0.0, 0.3333, 0.3241], ["Si", 0.9967, 0.4995, 0.9997], ["Si", 0.1661, 0.8357, 0.0009], ["Si", 0.9987, 0.0018, 0.9989], ["Si", 0.1669, 0.334, 0.9979], ["Si", 0.3347, 0.6746, 0.9995], ["Si", 0.3329, 0.1715, 0.9995], ["Si", 0.4998, 0.5086, 0.9979], ["Si", 0.6691, 0.837, 0.9996], ["Si", 0.4987, 0.0047, 0.0005], ["Si", 0.6645, 0.3379, 0.0012], ["Si", 0.8333, 0.6687, 0.9993], ["Si", 0.8308, 0.1679, 0.999], ["C", 0.1643, 0.6672, 0.0127], ["C", 0.332, 0.0034, 0.0132], ["C", 0.1656, 0.1689, 0.0123], ["C", 0.3316, 0.5038, 0.0118], ["C", 0.5016, 0.8375, 0.0129], ["C", 0.4979, 0.3391, 0.0125], ["C", 0.6675, 0.6698, 0.0124], ["C", 0.834, 0.0039, 0.0126], ["C", 0.6665, 0.1703, 0.0132], ["C", 0.8339, 0.503, 0.0131], ["C", 0.9993, 0.8354, 0.013], ["C", 0.9995, 0.3341, 0.0117], ["Si", 0.166, 0.6663, 0.0521], ["Si", 0.333, 0.0008, 0.0522], ["Si", 0.1664, 0.1672, 0.0516], ["Si", 0.333, 0.5005, 0.0514], ["Si", 0.5004, 0.8338, 0.052], ["Si", 0.4993, 0.3346, 0.0518], ["Si", 0.6667, 0.667, 0.0517], ["Si", 0.8336, 0.0009, 0.0518], ["Si", 0.6669, 0.1671, 0.0522], ["Si", 0.8338, 0.5008, 0.0522], ["Si", 0.9997, 0.8338, 0.052], ["Si", 0.0, 0.3332, 0.0516], ["C", 0.1667, 0.5, 0.0651], ["C", 0.3333, 0.8333, 0.0651], ["C", 0.1667, 1.0, 0.0651], ["C", 0.3333, 0.3333, 0.0651], ["C", 0.5, 0.6667, 0.0651], ["C", 0.5, 0.1667, 0.0651], ["C", 0.6667, 0.5, 0.0651], ["C", 0.8333, 0.8333, 0.0651], ["C", 0.6667, 1.0, 0.0651], ["C", 0.8333, 0.3333, 0.0651], ["C", 0.0, 0.6667, 0.0651], ["C", 0.0, 0.1667, 0.0651], ["Si", 0.1667, 0.5, 0.1044], ["Si", 0.3333, 0.8333, 0.1044], ["Si", 0.1667, 1.0, 0.1044], ["Si", 0.3333, 0.3333, 0.1044], ["Si", 0.5, 0.6667, 0.1044], ["Si", 0.5, 0.1667, 0.1044], ["Si", 0.6667, 0.5, 0.1044], ["Si", 0.8333, 0.8333, 0.1044], ["Si", 0.6667, 1.0, 0.1044], ["Si", 0.8333, 0.3333, 0.1044], ["Si", 0.0, 0.6667, 0.1044], ["Si", 0.0, 0.1667, 0.1044], ["C", 0.1667, 0.6667, 0.1175], ["C", 0.3333, 0.0, 0.1175], ["C", 0.1667, 0.1667, 0.1175], ["C", 0.3333, 0.5, 0.1175], ["C", 0.5, 0.8333, 0.1175], ["C", 0.5, 0.3333, 0.1175], ["C", 0.6667, 0.6667, 0.1175], ["C", 0.8333, 0.0, 0.1175], ["C", 0.6667, 0.1667, 0.1175], ["C", 0.8333, 0.5, 0.1175], ["C", 0.0, 0.8333, 0.1175], ["C", 0.0, 0.3333, 0.1175], ["Si", 0.1667, 0.6667, 0.1566], ["Si", 0.3333, 0.0, 0.1566], ["Si", 0.1667, 0.1667, 0.1566], ["Si", 0.3333, 0.5, 0.1566], ["Si", 0.5, 0.8333, 0.1566], ["Si", 0.5, 0.3333, 0.1566], ["Si", 0.6667, 0.6667, 0.1566], ["Si", 0.8333, 0.0, 0.1566], ["Si", 0.6667, 0.1667, 0.1566], ["Si", 0.8333, 0.5, 0.1566], ["Si", 0.0, 0.8333, 0.1566], ["Si", 0.0, 0.3333, 0.1566], ["C", 1.0, 0.5, 0.1695], ["C", 0.1667, 0.8333, 0.1695], ["C", 0.0, 0.0, 0.1695], ["C", 0.1667, 0.3333, 0.1695], ["C", 0.3333, 0.6667, 0.1695], ["C", 0.3333, 0.1667, 0.1695], ["C", 0.5, 0.5, 0.1695], ["C", 0.6667, 0.8333, 0.1695], ["C", 0.5, 1.0, 0.1695], ["C", 0.6667, 0.3333, 0.1695], ["C", 0.8333, 0.6667, 0.1695], ["C", 0.8333, 0.1667, 0.1695], ["Si", 1.0, 0.5, 0.2088], ["Si", 0.1667, 0.8333, 0.2088], ["Si", 0.0, 0.0, 0.2088], ["Si", 0.1667, 0.3333, 0.2088], ["Si", 0.3333, 0.6667, 0.2088], ["Si", 0.3333, 0.1667, 0.2088], ["Si", 0.5, 0.5, 0.2088], ["Si", 0.6667, 0.8333, 0.2088], ["Si", 0.5, 1.0, 0.2088], ["Si", 0.6667, 0.3333, 0.2088], ["Si", 0.8333, 0.6667, 0.2088], ["Si", 0.8333, 0.1667, 0.2088], ["C", 0.1667, 0.6667, 0.2219], ["C", 0.3333, 0.0, 0.2219], ["C", 0.1667, 0.1667, 0.2219], ["C", 0.3333, 0.5, 0.2219], ["C", 0.5, 0.8333, 0.2219], ["C", 0.5, 0.3333, 0.2219], ["C", 0.6667, 0.6667, 0.2219], ["C", 0.8333, 0.0, 0.2219], ["C", 0.6667, 0.1667, 0.2219], ["C", 0.8333, 0.5, 0.2219], ["C", 0.0, 0.8333, 0.2219], ["C", 0.0, 0.3333, 0.2219], ["H", 0.1667, 0.6667, 0.2441], ["H", 0.3333, 0.0, 0.2441], ["H", 0.1667, 0.1667, 0.2441], ["H", 0.3333, 0.5, 0.2441], ["H", 0.5, 0.8333, 0.2441], ["H", 0.5, 0.3333, 0.2441], ["H", 0.6667, 0.6667, 0.2441], ["H", 0.8333, 0.0, 0.2441], ["H", 0.6667, 0.1667, 0.2441], ["H", 0.8333, 0.5, 0.2441], ["H", 0.0, 0.8333, 0.2441], ["H", 0.0, 0.3333, 0.2441], ["Al", 0.4812, 0.5576, 0.9287], ["O", 0.4593, 0.6325, 0.8128], ["O", 0.1315, 0.1747, 0.8965], ["O", 0.3316, 0.69, 0.9656], ["O", 0.3329, 0.6611, 0.6021], ["Zn", 0.1054, 0.2759, 0.868], ["O", 0.3091, 0.9673, 0.6919], ["O", 0.6644, 0.1782, 0.6585], ["O", 0.6439, 0.456, 0.8121], ["O", 0.7862, 0.2847, 0.8392], ["Zn", 0.8765, 0.9753, 0.6825], ["Zn", 0.6335, 0.9804, 0.658], ["Zn", 0.9726, 0.4586, 0.8333], ["O", 0.1245, 0.9309, 0.809], ["O", 0.1391, 0.467, 0.8586], ["O", 0.1709, 0.3409, 0.6014], ["O", 0.0963, 0.5519, 0.7513], ["O", 0.5253, 0.9366, 0.9146], ["Zn", 0.8154, 0.8136, 0.9415], ["O", 0.9397, 0.3779, 0.6986], ["Zn", 0.0007, 0.6794, 0.945], ["O", 0.6534, 0.2486, 0.9158], ["O", 0.3314, 0.1746, 0.9655], ["O", 0.442, 0.3837, 0.9169], ["Zn", 0.2785, 0.5997, 0.8261], ["O", 0.5034, 0.4917, 0.7545], ["O", 0.3222, 0.6312, 0.7007], ["Zn", 0.9602, 0.695, 0.8906], ["O", 0.0072, 0.0156, 0.6024], ["O", 0.8379, 0.6693, 0.9654], ["Al", 0.9075, 0.5229, 0.6911], ["Zn", 0.7846, 0.1024, 0.8369], ["O", 0.6265, 0.9197, 0.8552], ["Zn", 0.3354, 0.8343, 0.6229], ["Zn", 0.1833, 0.5673, 0.8926], ["O", 0.6658, 0.3477, 0.9676], ["Zn", 0.508, 0.6879, 0.6247], ["O", 0.4194, 0.873, 0.7496], ["Zn", 0.1656, 0.002, 0.9477], ["Zn", 0.6656, 0.5079, 0.6264], ["O", 0.1664, 0.6938, 0.6464], ["Zn", 0.9757, 0.6368, 0.7414], ["O", 0.3152, 0.014, 0.917], ["O", 0.5144, 0.1285, 0.8691], ["O", 0.9897, 0.4932, 0.9644], ["Zn", 0.9872, 0.6563, 0.6285], ["Al", 0.8199, 0.8218, 0.7339], ["Zn", 0.6037, 0.4828, 0.7225], ["Zn", 0.8437, 0.8618, 0.6244], ["O", 0.2924, 0.7916, 0.835], ["O", 0.0015, 0.5128, 0.6024], ["O", 0.998, 0.996, 0.9652], ["Zn", 0.3717, 0.0237, 0.7312], ["O", 0.3375, 0.1695, 0.6004], ["Zn", 0.2994, 0.2565, 0.6837], ["O", 0.7583, 0.9327, 0.748], ["O", 0.0991, 0.6531, 0.9131], ["Zn", 0.7778, 0.5921, 0.8378], ["O", 0.8359, 0.1824, 0.6022], ["Zn", 0.5115, 0.3048, 0.943], ["Zn", 0.1533, 0.5175, 0.6266], ["O", 0.1689, 0.8524, 0.603], ["Zn", 0.2958, 0.0967, 0.7929], ["O", 0.0519, 0.6943, 0.702], ["Zn", 0.526, 0.6996, 0.6859], ["Zn", 0.1777, 0.0201, 0.6236], ["O", 0.3016, 0.5272, 0.9178], ["Zn", 0.6353, 0.8014, 0.8224], ["Zn", 0.7772, 0.6768, 0.6737], ["Zn", 0.5351, 0.1818, 0.6862], ["O", 0.4937, 0.3304, 0.6944], ["Zn", 0.2772, 0.7698, 0.6803], ["O", 0.0804, 0.8678, 0.8628], ["Al", 0.0243, 0.391, 0.7709], ["O", 0.4958, 0.0076, 0.9668], ["Zn", 0.1506, 0.4261, 0.6936], ["Zn", 0.0894, 0.1266, 0.7367], ["Zn", 0.9278, 0.7656, 0.7946], ["O", 0.9863, 0.6428, 0.821], ["O", 0.1694, 0.8357, 0.9664], ["Zn", 0.5098, 0.9562, 0.7846], ["Zn", 0.6641, 0.1827, 0.6184], ["O", 0.4928, 0.4971, 0.6026], ["Zn", 0.6305, 0.2755, 0.8141], ["O", 0.6884, 0.9914, 0.8019], ["O", 0.5006, 0.5227, 0.9644], ["Zn", 0.9905, 0.9584, 0.8386], ["O", 0.2037, 0.297, 0.7131], ["Zn", 0.3436, 0.3106, 0.7513], ["O", 0.853, 0.0685, 0.6515], ["Zn", 0.1311, 0.2647, 0.8063], ["Zn", 0.0102, 0.1941, 0.6255], ["Zn", 0.6135, 0.9568, 0.7274], ["O", 0.6291, 0.7153, 0.9146], ["O", 0.5891, 0.1275, 0.7221], ["O", 0.8332, 0.538, 0.6589], ["O", 0.8987, 0.7496, 0.7565], ["Zn", 0.4957, 0.4869, 0.7961], ["O", 0.166, 0.3371, 0.9637], ["Zn", 0.2875, 0.6769, 0.7382], ["Zn", 0.1483, 0.0014, 0.8947], ["O", 0.9949, 0.1422, 0.8367], ["Al", 0.1368, 0.8074, 0.8329], ["O", 0.4689, 0.0851, 0.8057], ["O", 0.6756, 0.835, 0.6029], ["O", 0.9477, 0.8553, 0.658], ["O", 0.7901, 0.4839, 0.7208], ["Al", 0.4958, 0.0824, 0.9043], ["O", 0.9842, 0.8411, 0.9186], ["O", 0.8329, 0.2896, 0.7687], ["O", 0.9785, 0.9542, 0.7136], ["O", 0.1022, 0.4386, 0.8044], ["O", 0.6636, 0.3505, 0.6028], ["Zn", 0.1757, 0.5157, 0.949], ["O", 0.266, 0.1016, 0.7503], ["O", 0.8128, 0.7878, 0.8247], ["Zn", 0.6965, 0.3232, 0.8757], ["O", 0.0844, 0.3671, 0.6538], ["O", 0.7016, 0.6891, 0.7094], ["O", 0.2193, 0.1809, 0.6485], ["Zn", 0.4676, 0.9728, 0.8442], ["Zn", 0.34, 0.8563, 0.9427], ["O", 0.6661, 0.9074, 0.6927], ["O", 0.0412, 0.2264, 0.7664], ["O", 0.8359, 0.6751, 0.604], ["Zn", 0.2365, 0.2969, 0.9276], ["Zn", 0.0965, 0.8897, 0.6896], ["O", 0.6011, 0.6238, 0.6521], ["O", 0.3113, 0.2869, 0.796], ["Zn", 0.8761, 0.2583, 0.6659], ["Zn", 0.6037, 0.8392, 0.891], ["O", 0.8187, 0.1654, 0.9646], ["Zn", 0.6502, 0.9902, 0.9482], ["Zn", 0.7979, 0.3155, 0.946], ["O", 0.4586, 0.8052, 0.6514], ["O", 0.4977, 0.0031, 0.6026], ["Zn", 0.7631, 0.2999, 0.733], ["Zn", 0.3311, 0.3258, 0.6207], ["O", 0.6794, 0.8452, 0.9657], ["Zn", 0.8271, 0.0954, 0.7729], ["O", 0.814, 0.5291, 0.8722]]}, "structure_after_r2scan": {"lattice_angstrom": [[9.228, 5.328, 0.0], [-9.228, 5.328, 0.0], [0.0, 0.0, 48.234]], "sites_fractional": [["Si", 0.0008, 0.5015, 0.5691], ["Si", 0.1683, 0.8357, 0.5687], ["Si", 0.0037, 0.0032, 0.5678], ["Si", 0.168, 0.3336, 0.567], ["Si", 0.334, 0.6641, 0.5678], ["Si", 0.3365, 0.1663, 0.5666], ["Si", 0.4984, 0.4983, 0.5675], ["Si", 0.6707, 0.8343, 0.5693], ["Si", 0.4991, 0.9986, 0.5687], ["Si", 0.6668, 0.3359, 0.5686], ["Si", 0.8354, 0.667, 0.5691], ["Si", 0.8348, 0.169, 0.5687], ["C", 0.1681, 0.6682, 0.5558], ["C", 0.3342, 0.9985, 0.5547], ["C", 0.1686, 0.1673, 0.5545], ["C", 0.3341, 0.4996, 0.5545], ["C", 0.5024, 0.8329, 0.556], ["C", 0.5018, 0.3349, 0.5546], ["C", 0.6678, 0.6662, 0.556], ["C", 0.8353, 0.0015, 0.5558], ["C", 0.6665, 0.1675, 0.5561], ["C", 0.8344, 0.5012, 0.5558], ["C", 0.0006, 0.8339, 0.5559], ["C", 0.001, 0.3349, 0.5554], ["Si", 0.1669, 0.6671, 0.5163], ["Si", 0.3333, 0.9992, 0.5159], ["Si", 0.1666, 0.1666, 0.5157], ["Si", 0.3334, 0.4999, 0.5156], ["Si", 0.5005, 0.8333, 0.5164], ["Si", 0.5006, 0.3338, 0.5157], ["Si", 0.6669, 0.6664, 0.5163], ["Si", 0.8335, 0.0002, 0.5163], ["Si", 0.6664, 0.1668, 0.5164], ["Si", 0.8334, 0.5002, 0.5163], ["Si", 0.9999, 0.8331, 0.5163], ["Si", 1.0, 0.3336, 0.5162], ["C", 0.1667, 0.5, 0.503], ["C", 0.3333, 0.8333, 0.503], ["C", 0.1667, 1.0, 0.503], ["C", 0.3333, 0.3333, 0.503], ["C", 0.5, 0.6667, 0.503], ["C", 0.5, 0.1667, 0.503], ["C", 0.6667, 0.5, 0.503], ["C", 0.8333, 0.8333, 0.503], ["C", 0.6667, 1.0, 0.503], ["C", 0.8333, 0.3333, 0.503], ["C", 0.0, 0.6667, 0.503], ["C", 0.0, 0.1667, 0.503], ["Si", 0.1667, 0.5, 0.4637], ["Si", 0.3333, 0.8333, 0.4637], ["Si", 0.1667, 1.0, 0.4637], ["Si", 0.3333, 0.3333, 0.4637], ["Si", 0.5, 0.6667, 0.4637], ["Si", 0.5, 0.1667, 0.4637], ["Si", 0.6667, 0.5, 0.4637], ["Si", 0.8333, 0.8333, 0.4637], ["Si", 0.6667, 1.0, 0.4637], ["Si", 0.8333, 0.3333, 0.4637], ["Si", 0.0, 0.6667, 0.4637], ["Si", 0.0, 0.1667, 0.4637], ["C", 0.1667, 0.6667, 0.4507], ["C", 0.3333, 0.0, 0.4507], ["C", 0.1667, 0.1667, 0.4507], ["C", 0.3333, 0.5, 0.4507], ["C", 0.5, 0.8333, 0.4507], ["C", 0.5, 0.3333, 0.4507], ["C", 0.6667, 0.6667, 0.4507], ["C", 0.8333, 0.0, 0.4507], ["C", 0.6667, 0.1667, 0.4507], ["C", 0.8333, 0.5, 0.4507], ["C", 0.0, 0.8333, 0.4507], ["C", 0.0, 0.3333, 0.4507], ["Si", 0.1667, 0.6667, 0.4115], ["Si", 0.3333, 0.0, 0.4115], ["Si", 0.1667, 0.1667, 0.4115], ["Si", 0.3333, 0.5, 0.4115], ["Si", 0.5, 0.8333, 0.4115], ["Si", 0.5, 0.3333, 0.4115], ["Si", 0.6667, 0.6667, 0.4115], ["Si", 0.8333, 0.0, 0.4115], ["Si", 0.6667, 0.1667, 0.4115], ["Si", 0.8333, 0.5, 0.4115], ["Si", 0.0, 0.8333, 0.4115], ["Si", 0.0, 0.3333, 0.4115], ["C", 1.0, 0.5, 0.3986], ["C", 0.1667, 0.8333, 0.3986], ["C", 0.0, 0.0, 0.3986], ["C", 0.1667, 0.3333, 0.3986], ["C", 0.3333, 0.6667, 0.3986], ["C", 0.3333, 0.1667, 0.3986], ["C", 0.5, 0.5, 0.3986], ["C", 0.6667, 0.8333, 0.3986], ["C", 0.5, 1.0, 0.3986], ["C", 0.6667, 0.3333, 0.3986], ["C", 0.8333, 0.6667, 0.3986], ["C", 0.8333, 0.1667, 0.3986], ["Si", 1.0, 0.5, 0.3593], ["Si", 0.1667, 0.8333, 0.3593], ["Si", 0.0, 0.0, 0.3593], ["Si", 0.1667, 0.3333, 0.3593], ["Si", 0.3333, 0.6667, 0.3593], ["Si", 0.3333, 0.1667, 0.3593], ["Si", 0.5, 0.5, 0.3593], ["Si", 0.6667, 0.8333, 0.3593], ["Si", 0.5, 1.0, 0.3593], ["Si", 0.6667, 0.3333, 0.3593], ["Si", 0.8333, 0.6667, 0.3593], ["Si", 0.8333, 0.1667, 0.3593], ["C", 0.1667, 0.6667, 0.3463], ["C", 0.3333, 0.0, 0.3463], ["C", 0.1667, 0.1667, 0.3463], ["C", 0.3333, 0.5, 0.3463], ["C", 0.5, 0.8333, 0.3463], ["C", 0.5, 0.3333, 0.3463], ["C", 0.6667, 0.6667, 0.3463], ["C", 0.8333, 0.0, 0.3463], ["C", 0.6667, 0.1667, 0.3463], ["C", 0.8333, 0.5, 0.3463], ["C", 0.0, 0.8333, 0.3463], ["C", 0.0, 0.3333, 0.3463], ["H", 0.1667, 0.6667, 0.3241], ["H", 0.3333, 0.0, 0.3241], ["H", 0.1667, 0.1667, 0.3241], ["H", 0.3333, 0.5, 0.3241], ["H", 0.5, 0.8333, 0.3241], ["H", 0.5, 0.3333, 0.3241], ["H", 0.6667, 0.6667, 0.3241], ["H", 0.8333, 0.0, 0.3241], ["H", 0.6667, 0.1667, 0.3241], ["H", 0.8333, 0.5, 0.3241], ["H", 0.0, 0.8333, 0.3241], ["H", 0.0, 0.3333, 0.3241], ["Si", 0.997, 0.4959, 0.9999], ["Si", 0.167, 0.8328, 0.0016], ["Si", 0.993, 0.9964, 0.9998], ["Si", 0.1662, 0.3316, 0.9982], ["Si", 0.3347, 0.671, 0.9999], ["Si", 0.3279, 0.1649, 0.9998], ["Si", 0.4994, 0.5032, 0.9984], ["Si", 0.6664, 0.8315, 0.0002], ["Si", 0.4988, 0.0009, 0.0003], ["Si", 0.6619, 0.3315, 0.0002], ["Si", 0.8327, 0.6638, 1.0], ["Si", 0.8306, 0.1636, 0.9998], ["C", 0.1638, 0.6639, 0.0129], ["C", 0.3325, 0.0008, 0.0132], ["C", 0.1624, 0.1648, 0.0123], ["C", 0.3316, 0.5006, 0.0119], ["C", 0.5006, 0.8345, 0.0131], ["C", 0.4957, 0.3331, 0.012], ["C", 0.6668, 0.6654, 0.0128], ["C", 0.8307, 0.9991, 0.0134], ["C", 0.6656, 0.1668, 0.0132], ["C", 0.8316, 0.4971, 0.0127], ["C", 0.9989, 0.8322, 0.0131], ["C", 0.9992, 0.3311, 0.012], ["Si", 0.1658, 0.6656, 0.0522], ["Si", 0.3334, 0.0005, 0.0523], ["Si", 0.1658, 0.1665, 0.0517], ["Si", 0.333, 0.5, 0.0515], ["Si", 0.5003, 0.8335, 0.0521], ["Si", 0.4989, 0.3333, 0.0517], ["Si", 0.6666, 0.6663, 0.0519], ["Si", 0.8329, 1.0, 0.0522], ["Si", 0.6665, 0.1665, 0.0521], ["Si", 0.8331, 0.4994, 0.0521], ["Si", 0.9996, 0.8332, 0.0522], ["Si", 0.0, 0.3329, 0.0517], ["C", 0.1667, 0.5, 0.0651], ["C", 0.3333, 0.8333, 0.0651], ["C", 0.1667, 1.0, 0.0651], ["C", 0.3333, 0.3333, 0.0651], ["C", 0.5, 0.6667, 0.0651], ["C", 0.5, 0.1667, 0.0651], ["C", 0.6667, 0.5, 0.0651], ["C", 0.8333, 0.8333, 0.0651], ["C", 0.6667, 1.0, 0.0651], ["C", 0.8333, 0.3333, 0.0651], ["C", 0.0, 0.6667, 0.0651], ["C", 0.0, 0.1667, 0.0651], ["Si", 0.1667, 0.5, 0.1044], ["Si", 0.3333, 0.8333, 0.1044], ["Si", 0.1667, 1.0, 0.1044], ["Si", 0.3333, 0.3333, 0.1044], ["Si", 0.5, 0.6667, 0.1044], ["Si", 0.5, 0.1667, 0.1044], ["Si", 0.6667, 0.5, 0.1044], ["Si", 0.8333, 0.8333, 0.1044], ["Si", 0.6667, 1.0, 0.1044], ["Si", 0.8333, 0.3333, 0.1044], ["Si", 0.0, 0.6667, 0.1044], ["Si", 0.0, 0.1667, 0.1044], ["C", 0.1667, 0.6667, 0.1175], ["C", 0.3333, 0.0, 0.1175], ["C", 0.1667, 0.1667, 0.1175], ["C", 0.3333, 0.5, 0.1175], ["C", 0.5, 0.8333, 0.1175], ["C", 0.5, 0.3333, 0.1175], ["C", 0.6667, 0.6667, 0.1175], ["C", 0.8333, 0.0, 0.1175], ["C", 0.6667, 0.1667, 0.1175], ["C", 0.8333, 0.5, 0.1175], ["C", 0.0, 0.8333, 0.1175], ["C", 0.0, 0.3333, 0.1175], ["Si", 0.1667, 0.6667, 0.1566], ["Si", 0.3333, 0.0, 0.1566], ["Si", 0.1667, 0.1667, 0.1566], ["Si", 0.3333, 0.5, 0.1566], ["Si", 0.5, 0.8333, 0.1566], ["Si", 0.5, 0.3333, 0.1566], ["Si", 0.6667, 0.6667, 0.1566], ["Si", 0.8333, 0.0, 0.1566], ["Si", 0.6667, 0.1667, 0.1566], ["Si", 0.8333, 0.5, 0.1566], ["Si", 0.0, 0.8333, 0.1566], ["Si", 0.0, 0.3333, 0.1566], ["C", 1.0, 0.5, 0.1695], ["C", 0.1667, 0.8333, 0.1695], ["C", 0.0, 0.0, 0.1695], ["C", 0.1667, 0.3333, 0.1695], ["C", 0.3333, 0.6667, 0.1695], ["C", 0.3333, 0.1667, 0.1695], ["C", 0.5, 0.5, 0.1695], ["C", 0.6667, 0.8333, 0.1695], ["C", 0.5, 1.0, 0.1695], ["C", 0.6667, 0.3333, 0.1695], ["C", 0.8333, 0.6667, 0.1695], ["C", 0.8333, 0.1667, 0.1695], ["Si", 1.0, 0.5, 0.2088], ["Si", 0.1667, 0.8333, 0.2088], ["Si", 0.0, 0.0, 0.2088], ["Si", 0.1667, 0.3333, 0.2088], ["Si", 0.3333, 0.6667, 0.2088], ["Si", 0.3333, 0.1667, 0.2088], ["Si", 0.5, 0.5, 0.2088], ["Si", 0.6667, 0.8333, 0.2088], ["Si", 0.5, 1.0, 0.2088], ["Si", 0.6667, 0.3333, 0.2088], ["Si", 0.8333, 0.6667, 0.2088], ["Si", 0.8333, 0.1667, 0.2088], ["C", 0.1667, 0.6667, 0.2219], ["C", 0.3333, 0.0, 0.2219], ["C", 0.1667, 0.1667, 0.2219], ["C", 0.3333, 0.5, 0.2219], ["C", 0.5, 0.8333, 0.2219], ["C", 0.5, 0.3333, 0.2219], ["C", 0.6667, 0.6667, 0.2219], ["C", 0.8333, 0.0, 0.2219], ["C", 0.6667, 0.1667, 0.2219], ["C", 0.8333, 0.5, 0.2219], ["C", 0.0, 0.8333, 0.2219], ["C", 0.0, 0.3333, 0.2219], ["H", 0.1667, 0.6667, 0.2441], ["H", 0.3333, 0.0, 0.2441], ["H", 0.1667, 0.1667, 0.2441], ["H", 0.3333, 0.5, 0.2441], ["H", 0.5, 0.8333, 0.2441], ["H", 0.5, 0.3333, 0.2441], ["H", 0.6667, 0.6667, 0.2441], ["H", 0.8333, 0.0, 0.2441], ["H", 0.6667, 0.1667, 0.2441], ["H", 0.8333, 0.5, 0.2441], ["H", 0.0, 0.8333, 0.2441], ["H", 0.0, 0.3333, 0.2441], ["Al", 0.5026, 0.5329, 0.9292], ["O", 0.4867, 0.5918, 0.8159], ["O", 0.1524, 0.1516, 0.9004], ["O", 0.3347, 0.688, 0.9661], ["O", 0.3353, 0.6543, 0.602], ["Zn", 0.1294, 0.2484, 0.8709], ["O", 0.3333, 0.9374, 0.6928], ["O", 0.674, 0.148, 0.6585], ["O", 0.6539, 0.4018, 0.8233], ["O", 0.8241, 0.2527, 0.8452], ["Zn", 0.9055, 0.9507, 0.6823], ["Zn", 0.6555, 0.9535, 0.6577], ["Zn", 0.0016, 0.4206, 0.8326], ["O", 0.1457, 0.8864, 0.811], ["O", 0.1626, 0.4365, 0.8608], ["O", 0.1727, 0.335, 0.6013], ["O", 0.1283, 0.5173, 0.7533], ["O", 0.5587, 0.9231, 0.9131], ["Zn", 0.8145, 0.7997, 0.944], ["O", 0.9538, 0.3422, 0.6994], ["Zn", 0.0108, 0.6715, 0.9477], ["O", 0.6965, 0.228, 0.9133], ["O", 0.3133, 0.1562, 0.9652], ["O", 0.4572, 0.3567, 0.9188], ["Zn", 0.3035, 0.5544, 0.8282], ["O", 0.5394, 0.4446, 0.7603], ["O", 0.3437, 0.5966, 0.7], ["Zn", 0.0154, 0.6946, 0.8944], ["O", 0.013, 0.0109, 0.6025], ["O", 0.841, 0.6604, 0.966], ["Al", 0.9312, 0.4956, 0.6933], ["Zn", 0.8115, 0.0672, 0.8382], ["O", 0.6527, 0.882, 0.8557], ["Zn", 0.3437, 0.8254, 0.6229], ["Zn", 0.2244, 0.5643, 0.8919], ["O", 0.659, 0.3295, 0.9662], ["Zn", 0.5139, 0.6738, 0.6241], ["O", 0.4496, 0.836, 0.7503], ["Zn", 0.1417, 0.9847, 0.9496], ["Zn", 0.6638, 0.4985, 0.6231], ["O", 0.1807, 0.6884, 0.647], ["Zn", 0.0037, 0.5996, 0.744], ["O", 0.3699, 0.0266, 0.9166], ["O", 0.533, 0.0888, 0.865], ["O", 0.9942, 0.4899, 0.9643], ["Zn", 0.996, 0.6517, 0.6302], ["Al", 0.8493, 0.7871, 0.7342], ["Zn", 0.6322, 0.4506, 0.7257], ["Zn", 0.854, 0.8532, 0.6244], ["O", 0.3049, 0.7369, 0.8403], ["O", 0.0024, 0.5079, 0.6028], ["O", 0.9796, 0.9841, 0.9659], ["Zn", 0.3982, 0.9822, 0.7323], ["O", 0.3414, 0.1659, 0.6], ["Zn", 0.3285, 0.2334, 0.6846], ["O", 0.7829, 0.8941, 0.7482], ["O", 0.1606, 0.6613, 0.9166], ["Zn", 0.8088, 0.5584, 0.842], ["O", 0.8349, 0.1735, 0.6027], ["Zn", 0.4917, 0.2334, 0.942], ["Zn", 0.1551, 0.5079, 0.6257], ["O", 0.1702, 0.8432, 0.6033], ["Zn", 0.3206, 0.0444, 0.796], ["O", 0.0814, 0.6623, 0.7047], ["Zn", 0.546, 0.6673, 0.6862], ["Zn", 0.1875, 0.0131, 0.6231], ["O", 0.3295, 0.5144, 0.9179], ["Zn", 0.6642, 0.7646, 0.8234], ["Zn", 0.7902, 0.643, 0.6736], ["Zn", 0.5457, 0.1408, 0.6878], ["O", 0.5124, 0.2925, 0.6992], ["Zn", 0.3039, 0.7406, 0.6796], ["O", 0.1217, 0.8497, 0.8649], ["Al", 0.0606, 0.3506, 0.771], ["O", 0.4984, 0.0038, 0.9663], ["Zn", 0.1619, 0.388, 0.6917], ["Zn", 0.1293, 0.0979, 0.7362], ["Zn", 0.9518, 0.7288, 0.7961], ["O", 0.0085, 0.6036, 0.8229], ["O", 0.174, 0.8342, 0.9671], ["Zn", 0.5498, 0.9275, 0.7845], ["Zn", 0.6623, 0.1721, 0.6191], ["O", 0.4907, 0.4918, 0.6024], ["Zn", 0.6123, 0.2129, 0.8312], ["O", 0.7248, 0.9573, 0.8028], ["O", 0.502, 0.5146, 0.9652], ["Zn", 0.0182, 0.9238, 0.8408], ["O", 0.2058, 0.2563, 0.7103], ["Zn", 0.3937, 0.2591, 0.7587], ["O", 0.8721, 0.0433, 0.6516], ["Zn", 0.1586, 0.2197, 0.8081], ["Zn", 0.0061, 0.1824, 0.6231], ["Zn", 0.6425, 0.9225, 0.727], ["O", 0.6566, 0.6894, 0.9156], ["O", 0.6155, 0.0916, 0.7228], ["O", 0.8595, 0.5146, 0.6617], ["O", 0.9273, 0.7173, 0.7579], ["Zn", 0.5235, 0.441, 0.8024], ["O", 0.1669, 0.334, 0.9638], ["Zn", 0.3121, 0.6427, 0.7374], ["Zn", 0.1969, 0.997, 0.8963], ["O", 0.0233, 0.1069, 0.8393], ["Al", 0.1586, 0.7666, 0.8356], ["O", 0.4897, 0.0309, 0.8084], ["O", 0.6802, 0.8291, 0.6035], ["O", 0.9635, 0.825, 0.6574], ["O", 0.8183, 0.4529, 0.7238], ["Al", 0.5374, 0.0681, 0.9008], ["O", 0.0175, 0.8358, 0.9207], ["O", 0.8717, 0.2473, 0.7669], ["O", 0.0043, 0.92, 0.7136], ["O", 0.131, 0.3954, 0.8054], ["O", 0.6637, 0.3401, 0.603], ["Zn", 0.1952, 0.5169, 0.9476], ["O", 0.2928, 0.0583, 0.7527], ["O", 0.8409, 0.75, 0.827], ["Zn", 0.7875, 0.3248, 0.8803], ["O", 0.0887, 0.3529, 0.6524], ["O", 0.7232, 0.6527, 0.7107], ["O", 0.2432, 0.1697, 0.6496], ["Zn", 0.4863, 0.9142, 0.8451], ["Zn", 0.3413, 0.8482, 0.9421], ["O", 0.6902, 0.8733, 0.6918], ["O", 0.0816, 0.1871, 0.768], ["O", 0.8375, 0.668, 0.6042], ["Zn", 0.2547, 0.2855, 0.9315], ["Zn", 0.117, 0.8497, 0.6894], ["O", 0.6147, 0.6022, 0.6521], ["O", 0.3413, 0.2367, 0.8014], ["Zn", 0.8839, 0.2378, 0.6649], ["Zn", 0.6279, 0.8131, 0.8929], ["O", 0.8229, 0.1589, 0.9655], ["Zn", 0.6573, 0.9855, 0.9492], ["Zn", 0.811, 0.315, 0.9478], ["O", 0.4716, 0.7883, 0.6511], ["O", 0.4967, 0.9963, 0.6029], ["Zn", 0.7955, 0.2636, 0.7324], ["Zn", 0.3282, 0.3152, 0.6207], ["O", 0.6738, 0.8336, 0.9664], ["Zn", 0.8627, 0.0572, 0.7728], ["O", 0.8734, 0.526, 0.8769]]}, "definitions": "The barrier for holes is the channel's valence edge less the insulator's, and that for electrons is the insulator's conduction edge less the channel's. By our own rule, the glass's valence edge passes over one filled level for every 20 anions, which in oxides usually puts it 0.2 to 0.7 eV under the highest, and with nitrogen can put it further. Its conduction edge passes over up to as many empty levels that are spread over fewer than ten atoms.", "run_times": ["r²SCAN and HSE06 on the channel's crystal (8 atoms): 8 s on 16 vCPUs (Intel Xeon).", "melt, quench and vibrations of the glass with PET-MAD, 6 runs (131 atoms): 2,830 to 7,394 s each on 4 vCPUs (AMD EPYC).", "r²SCAN relaxation of the glass in the DFT code, 6 runs (131 atoms): 247 to 919 s each on 16 vCPUs (AMD EPYC).", "levels of the glass in the DFT code, once with HSE06 and twice with dielectric-dependent PBE0, 6 runs (131 atoms): 426 to 666 s each on 16 vCPUs (AMD EPYC).", "melt and quench of the insulator on the channel with PET-MAD, 10 runs (309 atoms): 797 to 2,002 s each on 16 vCPUs (AMD EPYC, Intel Xeon).", "r²SCAN relaxation of the stack in the DFT code, 10 runs (405 atoms): 226 to 1,114 s each on 16 vCPUs (AMD EPYC, Intel Xeon)."]}